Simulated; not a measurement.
{"formula": "PbGaNpO5", "space_group": "C2/c", "property": "refractive index and optical absorption", "method": {"name": "r²SCAN by independent particles, moved to HSE06's gap, without excitons, local fields, phonons or spin–orbit coupling", "program": "dft", "known_error": "We have no test on magnets, and in our tests on 54 other crystals with direct gaps over 1.2 eV, it missed the refractive index measured below the gap by 3% on average."}, "notes": ["Spin–orbit coupling, which is left out, splits a partly filled f shell, and may change the gap and this spectrum markedly.", "The onsets share the error of HSE06's gap. We have no test on such magnets, and in our tests on four magnetic dioxides of actinides HSE06 missed the measured gap by 0.3 eV on average.", "Coordinates of k are in the reciprocal axes of the conventional cell.", "The remaining notes are on the crystal's structure and ground state.", "A partly filled 5f shell has several states in r²SCAN, and a calculation can end in one that is up to 0.1 eV per atom above the lowest, with another gap and another ranking of the magnetic orders.", "The ground state's moments on neptunium are the spins alone, without the orbital moments that spin–orbit coupling brings. The real moments on neptunium, and their order, may be quite different, or they may vanish.", "r²SCAN puts the filled 5f levels of neptunium too high and the empty ones too low, so the real gap may be much wider than r²SCAN's, as it was by 1.5 to 2 eV in our tests of three dioxides.", "With spin–orbit coupling a gap in r²SCAN is usually too narrow, so it needn't be nearer the real one than the gap without.", "r²SCAN can choose the wrong magnetic order, or give one to a crystal that really has none."], "caution": "Some of these results are doubtful; see the notes after them.", "values": {"refractive_index_at_long_wavelengths": 2.06, "electronic_permittivity": 4.23, "refractive_index_at_589_nm": 2.11, "refractive_index_at_589_nm_by_polarisation": {"along b": 2.07, "at 9° from c": 2.11, "nearly perpendicular to the bc plane": 2.15}, "birefringence_at_long_wavelengths": 0.073, "birefringence_at_589_nm": 0.081, "abbe_number": 22, "onset_of_direct_absorption_at_1_per_μm_eV": 3.12, "onset_above_band_gap_eV": 0.22, "onset_of_direct_absorption_at_10_per_μm_eV": 5.28, "direct_absorption_at_589_nm_per_μm": 0, "efficiency_of_an_ideal_solar_cell_0.5_μm_thick_by_direct_absorption_percent": 3.3}, "structure": {"cell": {"a": 7.076, "b": 9.765, "c": 7.887, "beta": 114.38}, "sites": [["Pb", "4e", 0, 0.3222, 0.25], ["Ga", "4e", 0, 0.6846, 0.25], ["Np", "4a", 0, 0, 0], ["O", "4e", 0, 0.0795, 0.25], ["O", "8f", 0.1048, 0.2105, 0.6142], ["O", "8f", 0.1958, 0.4367, 0.9105]], "relaxed_in": "r²SCAN", "starting_structure": "a calculated one from the Alexandria database"}, "ground_state": {"method": "r²SCAN", "program": "dft", "energy_above_hull_meV_per_atom": 63, "magnetic_order": "ferromagnetic", "kind_of_order_is_decided_in_this_method": false}, "notes_on_the_results": {"notes": ["Every transition is moved up by 1.98 eV, which makes the least direct gap 2.95 eV, as in HSE06. The band gap in HSE06 is 2.90 eV, and without phonons nothing is absorbed between the two.", "The transition across r²SCAN's least direct gap, at the zone-boundary point k = (0, 1, 0), is forbidden or nearly so: its Kane energy 2|p|²/m is under 0.01 eV. No transition at that point up to 3.0 eV higher has a mean Kane energy of 1 eV.", "Some polarisation reaches 1 per μm at 3.09 eV, and at 3.18 eV all of them do, a spread of 0.09 eV. The first polarisation lies at 13° from c and the last along b, 90° apart.", "Up to 10 eV, the mean ε₂, smoothed by 0.1 eV, has peaks of 0.74 at 3.4 eV and 6.0 at 8.3 eV.", "Sunlight (AM1.5G) offers 2.4 mA/cm² above the band gap of 2.90 eV, of which a film 500 nm thick on a mirror, with no reflection at its front, absorbs 1.4. With only the radiative loss of a perfect absorber with that gap, a film's efficiency would be 3.3%. That is as uncertain as the absorption near the edge.", "The shift exceeds the gap that it corrects, so the strength of the absorption near the edge is uncertain. Where that absorption is strong, the index is uncertain too, even at long wavelengths. In a magnet one shift for all transitions is crude, and those within an ion's own shell, which colour many such crystals, are missing. With Pb and Np, spin–orbit coupling could lower the edge by anything from almost nothing to about 1.2 eV, and no value from this spectrum is corrected for that. If p, d or f levels of Pb and Np form a band edge, spin–orbit coupling mixes them, which can brighten a weak or forbidden transition, though not one that parity forbids, and can shrink the spread between polarisations. r²SCAN misplaces the f levels of Np, so the transitions from or to them are unreliable.", "The remaining notes are on the crystal's structure and ground state.", "The magnetic order is undecided, since the lowest states are too close to rank with confidence.", "The gap depends on the order: in r²SCAN and on the same k-points, another state, with opposed spins and no net moment, has a gap that is 0.07 eV wider."]}, "run_times": {"this_property": ["HSE06 single point with band energies, 2 runs (16 atoms, 30 k-points, bands at 4 k-points, spin-polarised): 3.1 to 6.8 min each on 16 vCPUs.", "PBEsol+U single point, 2 runs (16 atoms, 12 k-points, spin-polarised): 22 to 52 s each on 4 vCPUs (Intel Xeon).", "PBEsol+U search for the lowest filling of the orbitals (16 atoms, 12 k-points, spin-polarised, light settings): 97 s on 4 vCPUs (Intel Xeon).", "r²SCAN single point with independent-particle optics, 2 runs (16 atoms, 192 k-points, spin-polarised): 57 s (1 k-point for the optics, 46 empty bands) and 13 min (76 empty bands, k·p interpolation between the k-points) on 16 vCPUs (Intel Xeon).", "Together these used 6.6 vCPU-hours."]}}